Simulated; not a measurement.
{"material": "amorphous Hf₀.₉Zr₀.₁O₂ on Si", "family": "amorphous insulators on silicon, germanium and other cubic channels", "design": {"channel": "Si", "host": "Hf", "guest": "Zr", "share": 0.1, "nitrogen": 0}, "what": "one periodic stack of amorphous Hf₀.₉Zr₀.₁O₂ and Si(001), with two interfaces", "formula": "Hf33Zr4O90Si88", "method": "A stack is periodic, with two abrupt interfaces on Si(001), and has no native oxide, interlayer, hydrogen or fixed charge. The insulator has just enough extra anions to take the electrons of the faces' cut bonds. The insulator was melted and quenched between the faces by the learned potential PET-MAD, with every mass set to 25 u, under restraints that keep the channel whole, its back bonds free of anions, the anions apart and the film unpolarised. Then r²SCAN relaxed it for up to about eight steps at one k-point, with the channel's inner planes held, and lined up the two sides by the potentials at their atoms. The insulator's edges are medians over 6 cells of the glass alone, which PET-MAD quenched and r²SCAN relaxed. They are from PBE0 with 1/ε∞ of exact exchange, in one snapshot of PET-MAD's zero-point and 300 K vibrations. The channel's edges are HSE06's at r²SCAN's lattice, with the valence edge raised as spin–orbit coupling raises r²SCAN's. The code is our DFT code, but for the channel's lattice and spin–orbit shift and the glass's ε∞, which are VASP's.", "check_against_measurements": {"summary": "This method failed its check, against internal photoemission from one group on 12 channels and photoemission from seven groups on silicon. Between channels, a change in the insulator's conduction edge over the channel's valence edge was 0.68 eV off (root mean square), where 0.5 was allowed and predicting no change gives 0.70. A change of insulator was 0.69 eV off for electrons, against 0.64, and 0.87 for holes, against 0.92. Without silica, both were about twice as far off as predicting no change. Against internal photoemission, the conduction edges of insulators other than silica lay 0.5 eV too low on silicon, on average, and 0.5 eV too high on germanium. Barriers for holes were 0.7 eV too high on average, and Al₂O₃'s and HfO₂'s on silicon 0.9 to 2.3 eV too high. Nine of the alloy channels weren't compared, SiGe among them. The channel's gap, which the barrier for electrons subtracts, is unchecked, as are the density, the permittivity and the bonds.", "properties": {}}, "caveats": ["The potential feels no long-range field, and it sets where the ions near the interface end up, and so the interface's dipole. Melting eight pairs again in r²SCAN moved their mean barriers by up to 0.7 eV, and the standard errors leave that out.", "A stack has a gap if r²SCAN gives it over 0.3 eV at its one k-point. The others are averaged in, and the mean is unsound if they are the majority.", "By our own rule, a cell is partly crystallised if its cations' strongest Bragg peak is over half a perfect crystal's. Glassy ones have 0.15 to 0.4 of it, and some lie between.", "The hybrid's gaps of these glasses can miss those of real films by about 2 eV either way. Silica's is 9.9 eV against a measured 8.9 (Afanas'ev and Stesmans, 2000)."], "against_photoemission": "This very pair wasn't compared. In the check's HfO₂ on Si, the insulator's conduction edge over the channel's valence edge is 0.65 eV below the median of 3 series of measurements (whose values span 0.1 eV), and the barrier for holes is 1.12 eV above the median of 6 series of measurements (whose values span 0.6 eV). In the check's Hf₀.₉Si₀.₁O₂ on Si, the insulator's conduction edge over the channel's valence edge is 0.25 eV below one group's measured value, and the barrier for holes is 0.63 eV above one group's measured value. This design may miss by another amount.", "this_stack": {"electron_barrier_ev": 1.281, "hole_barrier_ev": 3.727, "r2scan_gap_at_one_k_point_ev": 1.121}, "mean_of_all_stacks": {"electron_barrier_ev": 1.395, "hole_barrier_ev": 3.613, "percent_with_a_gap": 100.0}, "partly_crystallised": false, "strongest_bragg_peak_of_the_cations": 0.282, "mean_atom_of_the_channel_faces": {"bonds_to_insulator_anions": 2.0, "bonds_to_insulator_cations": 0.0, "bonds_along_the_face": 0.0, "share_with_under_four_bonds": 0.0}, "largest_force_left_ev_angstrom": 0.054, "quench_ps": 13.8, "structure_from_learned_potential": {"lattice_angstrom": [[10.88, 0.0, 0.0], [0.0, 10.88, 0.0], [0.0, 0.0, 30.175]], "sites_fractional": [["Si", 0.9603, 0.9805, 0.4598], ["Si", 0.28, 0.2624, 0.4586], ["Si", 0.9833, 0.4764, 0.4519], ["Si", 0.2663, 0.7695, 0.4522], ["Si", 0.4825, 0.9648, 0.4462], ["Si", 0.7614, 0.2847, 0.4533], ["Si", 0.4688, 0.4882, 0.4499], ["Si", 0.771, 0.7535, 0.4551], ["Si", 0.1274, 0.3623, 0.4104], ["Si", 0.3774, 0.1226, 0.4083], ["Si", 0.1163, 0.8817, 0.412], ["Si", 0.3633, 0.6257, 0.4043], ["Si", 0.6218, 0.3857, 0.4066], ["Si", 0.8635, 0.1245, 0.411], ["Si", 0.6297, 0.8587, 0.4055], ["Si", 0.8812, 0.6226, 0.4068], ["Si", 0.9974, 0.2434, 0.3637], ["Si", 0.2455, 0.0011, 0.3633], ["Si", 0.003, 0.7525, 0.3625], ["Si", 0.2422, 0.4936, 0.3615], ["Si", 0.5014, 0.2505, 0.3622], ["Si", 0.7467, 0.9984, 0.3622], ["Si", 0.4977, 0.7441, 0.3601], ["Si", 0.7507, 0.504, 0.361], ["Si", 0.125, 0.125, 0.3155], ["Si", 0.375, 0.375, 0.3155], ["Si", 0.125, 0.625, 0.3155], ["Si", 0.375, 0.875, 0.3155], ["Si", 0.625, 0.125, 0.3155], ["Si", 0.875, 0.375, 0.3155], ["Si", 0.625, 0.625, 0.3155], ["Si", 0.875, 0.875, 0.3155], ["Si", 0.0, 0.0, 0.2704], ["Si", 0.25, 0.25, 0.2704], ["Si", 0.0, 0.5, 0.2704], ["Si", 0.25, 0.75, 0.2704], ["Si", 0.5, 0.0, 0.2704], ["Si", 0.75, 0.25, 0.2704], ["Si", 0.5, 0.5, 0.2704], ["Si", 0.75, 0.75, 0.2704], ["Si", 0.125, 0.375, 0.2253], ["Si", 0.375, 0.125, 0.2253], ["Si", 0.125, 0.875, 0.2253], ["Si", 0.375, 0.625, 0.2253], ["Si", 0.625, 0.375, 0.2253], ["Si", 0.875, 0.125, 0.2253], ["Si", 0.625, 0.875, 0.2253], ["Si", 0.875, 0.625, 0.2253], ["Si", 0.0, 0.25, 0.1803], ["Si", 0.25, 0.0, 0.1803], ["Si", 0.0, 0.75, 0.1803], ["Si", 0.25, 0.5, 0.1803], ["Si", 0.5, 0.25, 0.1803], ["Si", 0.75, 0.0, 0.1803], ["Si", 0.5, 0.75, 0.1803], ["Si", 0.75, 0.5, 0.1803], ["Si", 0.125, 0.125, 0.1352], ["Si", 0.375, 0.375, 0.1352], ["Si", 0.125, 0.625, 0.1352], ["Si", 0.375, 0.875, 0.1352], ["Si", 0.625, 0.125, 0.1352], ["Si", 0.875, 0.375, 0.1352], ["Si", 0.625, 0.625, 0.1352], ["Si", 0.875, 0.875, 0.1352], ["Si", 0.0011, 0.9937, 0.0906], ["Si", 0.2476, 0.254, 0.0925], ["Si", 0.9986, 0.5019, 0.0882], ["Si", 0.2493, 0.7491, 0.0885], ["Si", 0.5007, 0.9986, 0.0889], ["Si", 0.7489, 0.2516, 0.0889], ["Si", 0.5032, 0.4994, 0.0892], ["Si", 0.7479, 0.751, 0.0887], ["Si", 0.1367, 0.3838, 0.0451], ["Si", 0.3624, 0.122, 0.0489], ["Si", 0.1176, 0.8647, 0.0423], ["Si", 0.3781, 0.6249, 0.0443], ["Si", 0.6275, 0.3761, 0.0413], ["Si", 0.8753, 0.1199, 0.0474], ["Si", 0.6277, 0.8787, 0.0413], ["Si", 0.8666, 0.6208, 0.0421], ["Si", 0.0216, 0.2351, 0.01], ["Si", 0.2142, 0.0237, 0.0027], ["Si", 0.9746, 0.7532, 0.995], ["Si", 0.2879, 0.4784, 0.9957], ["Si", 0.4756, 0.2577, 0.0064], ["Si", 0.7823, 0.979, 0.997], ["Si", 0.5135, 0.7357, 0.9987], ["Si", 0.7228, 0.5273, 0.9913], ["Hf", 0.8686, 0.0204, 0.6922], ["Hf", 0.8799, 0.7654, 0.7752], ["O", 0.3755, 0.5238, 0.6878], ["O", 0.4229, 0.934, 0.5916], ["O", 0.1002, 0.2902, 0.8914], ["O", 0.5186, 0.1606, 0.571], ["O", 0.8227, 0.414, 0.735], ["O", 0.7898, 0.8776, 0.8175], ["O", 0.9038, 0.7099, 0.655], ["O", 0.5489, 0.0011, 0.4927], ["Hf", 0.569, 0.6344, 0.8065], ["Hf", 0.3715, 0.8997, 0.9107], ["O", 0.1818, 0.206, 0.8198], ["Zr", 0.1217, 0.3973, 0.8335], ["O", 0.7372, 0.2823, 0.9094], ["O", 0.4299, 0.7919, 0.6788], ["Hf", 0.1386, 0.765, 0.829], ["O", 0.0448, 0.8447, 0.7736], ["O", 0.0415, 0.532, 0.4969], ["O", 0.4822, 0.0884, 0.8143], ["O", 0.0177, 0.5585, 0.5891], ["Hf", 0.5989, 0.8662, 0.7005], ["O", 0.7638, 0.5103, 0.9375], ["O", 0.5046, 0.026, 0.6817], ["O", 0.3048, 0.0178, 0.7463], ["O", 0.8659, 0.2719, 0.5791], ["O", 0.1828, 0.4522, 0.7642], ["Hf", 0.4587, 0.1059, 0.7456], ["O", 0.4527, 0.7866, 0.9532], ["O", 0.4254, 0.5452, 0.7751], ["O", 0.0922, 0.484, 0.6666], ["Hf", 0.3159, 0.8396, 0.6302], ["O", 0.5254, 0.9824, 0.8919], ["O", 0.9302, 0.4502, 0.8675], ["O", 0.6707, 0.7119, 0.6661], ["O", 0.4983, 0.5468, 0.8689], ["O", 0.1957, 0.7214, 0.6001], ["Hf", 0.1743, 0.9054, 0.7283], ["O", 0.7287, 0.5816, 0.8518], ["O", 0.957, 0.6909, 0.8352], ["O", 0.2991, 0.0739, 0.8806], ["Hf", 0.7602, 0.3123, 0.6827], ["O", 0.7182, 0.6804, 0.4977], ["O", 0.7378, 0.6238, 0.7688], ["O", 0.1842, 0.2797, 0.7057], ["O", 0.1122, 0.2652, 0.6023], ["Zr", 0.5705, 0.9792, 0.555], ["O", 0.9907, 0.0448, 0.5078], ["O", 0.634, 0.4653, 0.6857], ["Hf", 0.7809, 0.8053, 0.6155], ["O", 0.5946, 0.9734, 0.7568], ["O", 0.9477, 0.3169, 0.9733], ["O", 0.8756, 0.3778, 0.4657], ["Hf", 0.2783, 0.2847, 0.5716], ["O", 0.8882, 0.8753, 0.9869], ["O", 0.0436, 0.0388, 0.7154], ["O", 0.2556, 0.2203, 0.51], ["O", 0.5328, 0.7881, 0.8358], ["Zr", 0.8618, 0.9494, 0.8777], ["Hf", 0.3677, 0.6765, 0.731], ["Hf", 0.7838, 0.5887, 0.6964], ["O", 0.4968, 0.5548, 0.4971], ["O", 0.7666, 0.1505, 0.7138], ["Hf", 0.3196, 0.567, 0.8851], ["O", 0.6119, 0.6275, 0.9852], ["O", 0.7248, 0.0637, 0.8593], ["O", 0.3755, 0.869, 0.4626], ["Hf", 0.9153, 0.0593, 0.5682], ["O", 0.6892, 0.3719, 0.8199], ["O", 0.9582, 0.2823, 0.6756], ["Hf", 0.5044, 0.4942, 0.637], ["O", 0.5156, 0.275, 0.8823], ["O", 0.0603, 0.9271, 0.8596], ["O", 0.8026, 0.7975, 0.904], ["O", 0.536, 0.739, 0.7484], ["O", 0.6414, 0.459, 0.5762], ["O", 0.1991, 0.7379, 0.6927], ["Hf", 0.8736, 0.6353, 0.8964], ["Hf", 0.331, 0.3813, 0.7317], ["O", 0.4193, 0.3499, 0.6129], ["O", 0.3831, 0.3638, 0.986], ["Hf", 0.6216, 0.131, 0.9134], ["Hf", 0.9763, 0.3897, 0.6138], ["Hf", 0.4738, 0.1677, 0.6393], ["O", 0.4, 0.2737, 0.7788], ["O", 0.2833, 0.7653, 0.8763], ["Hf", 0.131, 0.1464, 0.6603], ["O", 0.6493, 0.2484, 0.6349], ["O", 0.3029, 0.3959, 0.858], ["Hf", 0.1525, 0.5991, 0.5426], ["O", 0.4472, 0.2527, 0.6989], ["O", 0.2674, 0.5369, 0.9464], ["O", 0.2649, 0.9636, 0.9576], ["O", 0.2273, 0.7161, 0.5002], ["O", 0.736, 0.0703, 0.5635], ["O", 0.9796, 0.361, 0.7906], ["O", 0.2618, 0.7712, 0.7766], ["Hf", 0.1236, 0.1081, 0.8703], ["O", 0.6457, 0.8001, 0.5699], ["O", 0.5341, 0.1712, 0.9687], ["O", 0.7508, 0.0295, 0.9473], ["Hf", 0.6065, 0.951, 0.8245], ["Hf", 0.9213, 0.2986, 0.9108], ["O", 0.9897, 0.6793, 0.9476], ["Hf", 0.8279, 0.4711, 0.8017], ["Hf", 0.6391, 0.4224, 0.8802], ["O", 0.809, 0.8652, 0.725], ["Hf", 0.3743, 0.2216, 0.8423], ["O", 0.9097, 0.8821, 0.5799], ["O", 0.164, 0.5822, 0.8475], ["O", 0.2063, 0.9605, 0.6613], ["Zr", 0.0774, 0.6551, 0.6485], ["O", 0.7288, 0.947, 0.6508], ["O", 0.9527, 0.6033, 0.7356], ["Hf", 0.6809, 0.2707, 0.5654], ["O", 0.8631, 0.8671, 0.4706], ["O", 0.9467, 0.1169, 0.8964], ["O", 0.8383, 0.4677, 0.6486], ["O", 0.6933, 0.2604, 0.5004], ["Hf", 0.5964, 0.6178, 0.5447], ["O", 0.2486, 0.4578, 0.558], ["O", 0.3797, 0.3738, 0.4639], ["O", 0.4755, 0.6317, 0.5966], ["Hf", 0.0306, 0.4066, 0.7252], ["O", 0.2942, 0.1525, 0.6241], ["O", 0.1152, 0.1318, 0.9872], ["O", 0.969, 0.0684, 0.634]]}, "structure_after_r2scan": {"lattice_angstrom": [[10.88, 0.0, 0.0], [0.0, 10.88, 0.0], [0.0, 0.0, 30.175]], "sites_fractional": [["Si", 0.9581, 0.9841, 0.4571], ["Si", 0.2818, 0.2646, 0.4563], ["Si", 0.9844, 0.4789, 0.4507], ["Si", 0.265, 0.7723, 0.4515], ["Si", 0.4813, 0.9662, 0.4446], ["Si", 0.7616, 0.2893, 0.4513], ["Si", 0.4675, 0.4926, 0.4484], ["Si", 0.7709, 0.7562, 0.4531], ["Si", 0.1275, 0.3637, 0.4101], ["Si", 0.3778, 0.1241, 0.4073], ["Si", 0.1156, 0.8844, 0.4118], ["Si", 0.3609, 0.6287, 0.4037], ["Si", 0.6214, 0.3899, 0.4059], ["Si", 0.8611, 0.1276, 0.4098], ["Si", 0.6285, 0.8602, 0.4049], ["Si", 0.8818, 0.6247, 0.4062], ["Si", 0.9977, 0.2447, 0.363], ["Si", 0.2461, 0.0012, 0.3627], ["Si", 0.0039, 0.7537, 0.362], ["Si", 0.2427, 0.4939, 0.361], ["Si", 0.5023, 0.2519, 0.3616], ["Si", 0.7466, 0.9986, 0.3614], ["Si", 0.4974, 0.7445, 0.3596], ["Si", 0.752, 0.5054, 0.3603], ["Si", 0.125, 0.125, 0.3155], ["Si", 0.375, 0.375, 0.3155], ["Si", 0.125, 0.625, 0.3155], ["Si", 0.375, 0.875, 0.3155], ["Si", 0.625, 0.125, 0.3155], ["Si", 0.875, 0.375, 0.3155], ["Si", 0.625, 0.625, 0.3155], ["Si", 0.875, 0.875, 0.3155], ["Si", 0.0, 0.0, 0.2704], ["Si", 0.25, 0.25, 0.2704], ["Si", 0.0, 0.5, 0.2704], ["Si", 0.25, 0.75, 0.2704], ["Si", 0.5, 0.0, 0.2704], ["Si", 0.75, 0.25, 0.2704], ["Si", 0.5, 0.5, 0.2704], ["Si", 0.75, 0.75, 0.2704], ["Si", 0.125, 0.375, 0.2253], ["Si", 0.375, 0.125, 0.2253], ["Si", 0.125, 0.875, 0.2253], ["Si", 0.375, 0.625, 0.2253], ["Si", 0.625, 0.375, 0.2253], ["Si", 0.875, 0.125, 0.2253], ["Si", 0.625, 0.875, 0.2253], ["Si", 0.875, 0.625, 0.2253], ["Si", 0.0, 0.25, 0.1803], ["Si", 0.25, 0.0, 0.1803], ["Si", 0.0, 0.75, 0.1803], ["Si", 0.25, 0.5, 0.1803], ["Si", 0.5, 0.25, 0.1803], ["Si", 0.75, 0.0, 0.1803], ["Si", 0.5, 0.75, 0.1803], ["Si", 0.75, 0.5, 0.1803], ["Si", 0.125, 0.125, 0.1352], ["Si", 0.375, 0.375, 0.1352], ["Si", 0.125, 0.625, 0.1352], ["Si", 0.375, 0.875, 0.1352], ["Si", 0.625, 0.125, 0.1352], ["Si", 0.875, 0.375, 0.1352], ["Si", 0.625, 0.625, 0.1352], ["Si", 0.875, 0.875, 0.1352], ["Si", 0.0023, 0.9929, 0.0902], ["Si", 0.2495, 0.2534, 0.0922], ["Si", 0.001, 0.5008, 0.0877], ["Si", 0.2514, 0.7479, 0.0884], ["Si", 0.5024, 0.9979, 0.0887], ["Si", 0.7507, 0.2511, 0.0888], ["Si", 0.5047, 0.4995, 0.0888], ["Si", 0.7492, 0.7507, 0.0883], ["Si", 0.1414, 0.385, 0.0441], ["Si", 0.3669, 0.1234, 0.0483], ["Si", 0.123, 0.8663, 0.0418], ["Si", 0.3809, 0.6257, 0.043], ["Si", 0.6323, 0.3784, 0.0408], ["Si", 0.8787, 0.122, 0.0466], ["Si", 0.631, 0.88, 0.0399], ["Si", 0.8716, 0.6231, 0.0413], ["Si", 0.0278, 0.2352, 0.0096], ["Si", 0.2197, 0.0257, 0.0025], ["Si", 0.9796, 0.7572, 0.9947], ["Si", 0.2937, 0.4784, 0.9944], ["Si", 0.4801, 0.2607, 0.0066], ["Si", 0.7885, 0.9805, 0.9965], ["Si", 0.5184, 0.7357, 0.9977], ["Si", 0.7279, 0.5313, 0.9911], ["Hf", 0.8756, 0.026, 0.6895], ["Hf", 0.8827, 0.784, 0.7776], ["O", 0.3895, 0.524, 0.6893], ["O", 0.4293, 0.9338, 0.5918], ["O", 0.1072, 0.2965, 0.888], ["O", 0.5195, 0.1661, 0.5693], ["O", 0.8317, 0.4213, 0.7333], ["O", 0.7992, 0.8934, 0.8178], ["O", 0.9103, 0.7152, 0.6492], ["O", 0.5489, 0.0059, 0.491], ["Hf", 0.584, 0.6408, 0.8062], ["Hf", 0.3788, 0.9044, 0.9107], ["O", 0.1906, 0.2107, 0.8175], ["Zr", 0.1317, 0.4027, 0.8306], ["O", 0.746, 0.287, 0.9083], ["O", 0.4388, 0.7967, 0.6803], ["Hf", 0.1475, 0.7702, 0.8273], ["O", 0.0537, 0.8433, 0.7707], ["O", 0.0414, 0.5355, 0.4959], ["O", 0.4882, 0.0935, 0.8127], ["O", 0.0177, 0.5596, 0.5881], ["Hf", 0.6098, 0.8687, 0.6991], ["O", 0.773, 0.5144, 0.9369], ["O", 0.518, 0.0295, 0.6803], ["O", 0.3138, 0.0217, 0.7425], ["O", 0.8678, 0.2751, 0.5766], ["O", 0.192, 0.4523, 0.7603], ["Hf", 0.4685, 0.1077, 0.7439], ["O", 0.4575, 0.7878, 0.9518], ["O", 0.4355, 0.5591, 0.7801], ["O", 0.1131, 0.4677, 0.6593], ["Hf", 0.327, 0.8281, 0.6287], ["O", 0.5318, 0.9892, 0.8911], ["O", 0.9391, 0.456, 0.8652], ["O", 0.6794, 0.717, 0.6632], ["O", 0.508, 0.5527, 0.8701], ["O", 0.2004, 0.7144, 0.6007], ["Hf", 0.1856, 0.9044, 0.7252], ["O", 0.7378, 0.5836, 0.8501], ["O", 0.9656, 0.6967, 0.8337], ["O", 0.3063, 0.0835, 0.8798], ["Hf", 0.7671, 0.3179, 0.6812], ["O", 0.7177, 0.6819, 0.4959], ["O", 0.7684, 0.6304, 0.7673], ["O", 0.1919, 0.2721, 0.7023], ["O", 0.1136, 0.2521, 0.5972], ["Zr", 0.5725, 0.9836, 0.5529], ["O", 0.9884, 0.0523, 0.5046], ["O", 0.6454, 0.4732, 0.6827], ["Hf", 0.7875, 0.8108, 0.6115], ["O", 0.6006, 0.9721, 0.7567], ["O", 0.9566, 0.3177, 0.9719], ["O", 0.8764, 0.3804, 0.4647], ["Hf", 0.2832, 0.2832, 0.5694], ["O", 0.8951, 0.8794, 0.9838], ["O", 0.0523, 0.0353, 0.712], ["O", 0.2605, 0.2196, 0.5079], ["O", 0.5455, 0.7943, 0.834], ["Zr", 0.8668, 0.9601, 0.8814], ["Hf", 0.3817, 0.6769, 0.732], ["Hf", 0.7972, 0.5948, 0.692], ["O", 0.4941, 0.5602, 0.4959], ["O", 0.7722, 0.155, 0.712], ["Hf", 0.3284, 0.5729, 0.8837], ["O", 0.6155, 0.6283, 0.982], ["O", 0.732, 0.072, 0.8596], ["O", 0.3759, 0.8704, 0.4623], ["Hf", 0.9176, 0.0697, 0.5652], ["O", 0.6946, 0.3757, 0.8189], ["O", 0.9623, 0.2816, 0.6729], ["Hf", 0.5118, 0.4976, 0.6347], ["O", 0.5241, 0.2796, 0.8808], ["O", 0.0653, 0.9341, 0.8574], ["O", 0.8076, 0.7994, 0.9013], ["O", 0.5571, 0.7338, 0.7464], ["O", 0.6411, 0.4678, 0.5749], ["O", 0.2117, 0.7352, 0.6914], ["Hf", 0.8827, 0.6399, 0.8958], ["Hf", 0.3331, 0.3736, 0.7268], ["O", 0.4215, 0.355, 0.612], ["O", 0.3889, 0.3643, 0.9836], ["Hf", 0.6279, 0.1385, 0.9138], ["Hf", 0.9873, 0.3883, 0.6105], ["Hf", 0.4814, 0.1687, 0.6377], ["O", 0.4057, 0.277, 0.7763], ["O", 0.2908, 0.7724, 0.8747], ["Hf", 0.1382, 0.1394, 0.6568], ["O", 0.6535, 0.2568, 0.6332], ["O", 0.312, 0.402, 0.8559], ["Hf", 0.1522, 0.6007, 0.5423], ["O", 0.4582, 0.2538, 0.697], ["O", 0.2734, 0.5372, 0.9443], ["O", 0.271, 0.9677, 0.9566], ["O", 0.2271, 0.7179, 0.4996], ["O", 0.7365, 0.0773, 0.5618], ["O", 0.9895, 0.3665, 0.7878], ["O", 0.273, 0.7785, 0.7753], ["Hf", 0.1317, 0.1135, 0.8681], ["O", 0.648, 0.8056, 0.5672], ["O", 0.5415, 0.1742, 0.9688], ["O", 0.7592, 0.0313, 0.9457], ["Hf", 0.613, 0.9603, 0.8248], ["Hf", 0.9304, 0.3053, 0.9099], ["O", 0.9974, 0.6856, 0.9465], ["Hf", 0.8359, 0.4701, 0.8011], ["Hf", 0.6462, 0.4273, 0.8801], ["O", 0.8175, 0.8701, 0.7235], ["Hf", 0.382, 0.228, 0.8406], ["O", 0.91, 0.8921, 0.5753], ["O", 0.1747, 0.5875, 0.8442], ["O", 0.216, 0.9551, 0.6577], ["Zr", 0.0822, 0.645, 0.6509], ["O", 0.7386, 0.9505, 0.6488], ["O", 0.9848, 0.5925, 0.7168], ["Hf", 0.6831, 0.2757, 0.5634], ["O", 0.8625, 0.8701, 0.4688], ["O", 0.9565, 0.1245, 0.8965], ["O", 0.8495, 0.4682, 0.6459], ["O", 0.6929, 0.2657, 0.4987], ["Hf", 0.5948, 0.6249, 0.5427], ["O", 0.2437, 0.4538, 0.5559], ["O", 0.3805, 0.3768, 0.4625], ["O", 0.4732, 0.6402, 0.597], ["Hf", 0.0384, 0.4075, 0.7209], ["O", 0.3022, 0.1541, 0.6229], ["O", 0.1197, 0.132, 0.9858], ["O", 0.9727, 0.0684, 0.6315]]}, "definitions": "The barrier for holes is the channel's valence edge less the insulator's, and that for electrons is the insulator's conduction edge less the channel's. By our own rule, the glass's valence edge passes over one filled level for every 20 anions, which in oxides usually puts it 0.2 to 0.7 eV under the highest, and with nitrogen can put it further. Its conduction edge passes over up to as many empty levels that are spread over fewer than ten atoms.", "run_times": ["r²SCAN and HSE06 on the channel's crystal in our DFT code (8 atoms): 26 s on 16 vCPUs (Intel Xeon).", "melt, quench and vibrations of the glass with PET-MAD, 6 runs (99 atoms): 1,699 to 2,197 s each on 4 vCPUs (AMD EPYC).", "r²SCAN relaxation of the glass in our DFT code, 6 runs (99 atoms): 256 to 1,039 s each on 16 vCPUs (AMD EPYC, Intel Xeon).", "levels of the glass in our DFT code, once with HSE06 and twice with dielectric-dependent PBE0, 6 runs (99 atoms): 452 to 1,726 s each on 16 vCPUs (AMD EPYC, Intel Xeon).", "melt and quench of the insulator on the channel with PET-MAD, 10 runs (215 atoms): 509 to 4,588 s each on 16 vCPUs (AMD EPYC, Intel Xeon).", "r²SCAN relaxation of the stack in our DFT code, 10 runs (215 atoms): 148 to 418 s each on 16 vCPUs (AMD EPYC, Intel Xeon)."]}